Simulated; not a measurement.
{"formula": "GaSb3(PO4)6", "space_group": "R3", "property": "spin–orbit splittings at the band edges", "method": {"name": "r²SCAN with spin–orbit coupling", "program": "dft", "known_error": "In our tests on 11 semiconductors with no atom heavier than tellurium, r²SCAN's split-off energies were typically 5% under the measured ones (in Carrier and Wei, arXiv:cond-mat/0403409), while its gaps are usually too narrow, and its spin splittings have had only one test against measurement (Sakano et al., arXiv:1205.3005)."}, "notes": ["The bands, and so the gap, were made self-consistent with spin–orbit coupling, with no atom moved.", "Coordinates of k are in the reciprocal axes of the conventional cell.", "The remaining notes are on the crystal's structure and ground state.", "The gap in r²SCAN is typically 20 to 30% too narrow, by our tests."], "structure": {"cell": {"a": 8.265, "c": 22.303}, "sites": [["Ga", "3a", 0, 0, 0.0005], ["Sb", "3a", 0, 0, 0.21], ["Sb", "3a", 0, 0, 0.5082], ["Sb", "3a", 0, 0, 0.7161], ["P", "9b", 0.0043, 0.7096, 0.6086], ["P", "9b", 0.0499, 0.3808, 0.7745], ["O", "9b", 0.007, 0.1975, 0.0504], ["O", "9b", 0.0347, 0.8322, 0.9491], ["O", "9b", 0.0833, 0.8608, 0.5587], ["O", "9b", 0.0885, 0.8651, 0.2596], ["O", "9b", 0.1468, 0.6846, 0.334], ["O", "9b", 0.1658, 0.467, 0.4371], ["O", "9b", 0.1926, 0.4424, 0.8269], ["O", "9b", 0.1952, 0.4452, 0.1244]], "relaxed_in": "r²SCAN", "starting_structure": "a guess, made by putting other elements into another crystal's structure, and relaxing or resizing it with learned potentials"}, "values": {"r²SCAN_gap_without_the_coupling_eV": 3.75, "r²SCAN_gap_with_the_coupling_eV": 3.75, "valence_top_at": "near k = (0, 0, 0.62)", "conduction_bottom_at": "Γ", "valence_spin_splitting_meV": 6, "conduction_spin_splitting_meV": 0, "conduction_spin_splitting_coefficient_α_eV_Å": "under 0.05"}, "ground_state": {"method": "r²SCAN", "program": "dft", "energy_above_hull_meV_per_atom": 0, "magnetic_order": "none"}, "notes_on_the_results": {"notes": ["Without the coupling, neither edge is a threefold level that lies clear of the other bands, so no split-off energy is given.", "Spins at the valence edge: the band's two branches lie 5.7 meV apart. The edge lies 0.176 Å⁻¹ from Γ, where time reversal makes them meet, and 38 meV higher than the band there. That is more than the splitting, so the edge has been moved by something else, and no linear coefficient describes it.", "Spins at the conduction edge: the band's two branches lie within 1 meV of each other. Near Γ they have no splitting that is linear in k, or one with a coefficient under 0.05 eV Å. The fit gives about 0.006, which is too small to be resolved here."]}, "run_times": {"this_property": ["r²SCAN+SOC single point with band energies (34 atoms, 25 k-points, with a search for the band edges over many further k-points): 88 s on 16 vCPUs (AMD EPYC)."]}}